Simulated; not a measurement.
{"formula": "Ni12ZnSn3", "space_group": "P4/mmm", "property": "orbital make-up of the electronic states", "method": {"name": "r²SCAN, with Löwdin's projections of the states", "program": "our DFT code", "known_error": "In our tests on 61 crystals, our DFT code and VASP agreed within 0.05 eV on a centre and 1 point on a share nine times in ten, but another choice of orbitals often changes a share by 10 to 60% of itself, and typically moves a centre by 0.1 eV, or by 0.3 for an early metal's d and 0.7 for a metal's p."}, "notes": ["Our DFT code projects the states on free atoms' orbitals, made orthogonal by Löwdin's method, and our own script averages over energy, so counts and shares are approximate.", "A shell's centre is the mean energy of the middle 80% of its filled states, over all its element's atoms, and its marks are the means around their 10% and 90% points. Its count includes its share of the bonds, so a formally empty shell has one too.", "In our tests against measurement (in arXiv:1505.05245 and arXiv:2007.11150), r²SCAN put the d states of Zn and Cd 1.6 to 3.2 eV too high.", "Energies are from the Fermi level, and states are counted down to −12 eV, or −17 for Zn 3d, Sn 5s and Sn 5p. A shell may have gaps between its marks, so its centre is a mean and needn't be a level. Weight in a distant band can pull a mark far out, and the centre too.", "Densities of states are of both spins, and are converged to about 5%, except beside narrow peaks and in dips. Those at the Fermi level are averaged over about 0.1 eV, so beside a steep edge they take in its tail.", "The rest of the states lies in shells that aren't named, such as most elements' outer s, or in no orbital, as between the atoms. Most metals' empty p shells aren't projected on, so their neighbours' counts and shares take in part of that weight.", "These states are calculated without spin–orbit coupling, which would split Sn 5p.", "The remaining notes are on the crystal's structure and ground state.", "r²SCAN can give a metal moments that are too large, or that the real one lacks, and can choose the wrong order."], "caution": "The crystal's structure or ground state is in some doubt; see the notes after the results.", "structure": {"cell": {"a": 3.668, "c": 14.48}, "sites": [["Ni", "1a", 0, 0, 0], ["Ni", "1b", 0, 0, 0.5], ["Ni", "2g", 0, 0, 0.2455], ["Ni", "4i", 0, 0.5, 0.1149], ["Ni", "4i", 0, 0.5, 0.3716], ["Zn", "1c", 0.5, 0.5, 0], ["Sn", "1d", 0.5, 0.5, 0.5], ["Sn", "2h", 0.5, 0.5, 0.2423]], "relaxed_in": "r²SCAN", "starting_structure": "a calculated one, made by putting other elements into a structure from the Materials Project or the Crystallography Open Database and relaxing it with the learned potential PET-OMat"}, "values": {"filled_shells": {"Ni 3d": {"electrons_per_atom": 8.9, "centre_eV": -1.79, "lower_mark_eV": -3.5, "upper_mark_eV": -0.6}, "Zn 3d": {"electrons_per_atom": 10.0, "centre_eV": -7.18, "lower_mark_eV": -7.3, "upper_mark_eV": -6.5}, "Sn 5s": {"electrons_per_atom": 1.5, "centre_eV": -8.53, "lower_mark_eV": -10.7, "upper_mark_eV": -2.9}, "Sn 5p": {"electrons_per_atom": 3.0, "centre_eV": -4.54, "lower_mark_eV": -7.2, "upper_mark_eV": -2.0}}, "states_at_the_fermi_level_per_eV_per_atom": 0.64, "mean_states_per_eV_per_atom_in_ranges_from_the_fermi_level": {"−1.5 to 0 eV": 2.18, "−0.3 to 0 eV": 0.84, "0 to 0.3 eV": 0.44, "0 to 1.5 eV": 0.43}, "shares_at_the_fermi_level_percent": {"Ni 3d": 87, "Sn 5p": 4, "Sn 5s": 2, "the rest": 7}, "states_at_the_fermi_level_per_eV_per_atom_of_its_element": {"Ni 3d": 0.74, "Zn 3d": 0.016, "Sn 5s": 0.075, "Sn 5p": 0.13}}, "ground_state": {"method": "r²SCAN", "program": "our DFT code", "energy_above_hull_meV_per_atom": 16, "magnetic_order": "ferromagnetic", "kind_of_order_is_decided_in_this_method": false}, "notes_on_the_results": {"notes": ["Within 1.5 eV of the Fermi level the density of states, per eV and atom and averaged over about 0.1 eV, is highest (3.62) at −1.20 eV. It stays above half of that from −1.48 to −0.58 eV. Within 1.5 eV of the Fermi level it is lowest (0.33) at the upper end of that range.", "The remaining notes are on the crystal's structure and ground state.", "The magnetic order is undecided, since the lowest states are too close to rank with confidence."]}, "run_times": {"this_property": ["Our DFT code, r²SCAN single point with density of states (16 atoms, 300 k-points, 1,620-point k-mesh for the density of states, spin-polarised): 2.4 min on 16 vCPUs (Intel Xeon)."]}}